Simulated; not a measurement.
{"formula": "C4H6FO6Tb", "space_group": "C2/m", "property": "Bader charges", "method": {"name": "r²SCAN+rVV10, with Bader's analysis of the density", "program": "our DFT code", "known_error": "In our tests on ten compounds of lanthanides with 4f in the core, our DFT code's charge on the lanthanide was 0.03 to 0.08 e higher than VASP's, and no other element's differed by more."}, "notes": ["Sites are numbered by element in the order of the structure's list, and are given only where an element's atoms differ by 0.05 e or more.", "A Bader charge is not an oxidation state: in a salt it's usually smaller, and in an alloy it also counts how the atoms share the space.", "Our own script averages the atoms' charges, and gives any maximum of the density on a bond between two like atoms of a non-metal or metalloid to those atoms.", "The remaining notes are on the crystal's structure and ground state.", "Tb is calculated as trivalent, with its 4f electrons held in the core, so their moment and levels are left out. Its PAW file is pslibrary's, regenerated with an added f projector that was set by agreement with VASP.", "Tb's filled 4f level can really lie above the anions' bands, and narrow the gap greatly.", "The gap in r²SCAN+rVV10 is usually too narrow, unless a real 4f level lies inside it."], "values": {"mean_charges_e": {"Tb": 2.35, "H": 0.28, "C": 1.1, "O": -1.26, "F": -0.8}, "charges_of_unlike_sites_e": {"H1": 0.11, "H2": 0.09, "H3": 0.63, "C1": 0.45, "C2": 1.75, "O1": -1.25, "O2": -1.17, "O3": -1.31, "O4": -1.28}, "mean_basin_volumes_Å3": {"Tb": 13.2, "H": 4.3, "C": 6.3, "O": 14.9, "F": 13.7}}, "structure": {"cell": {"a": 9.07, "b": 9.742, "c": 8.84, "beta": 119.51}, "sites": [["Tb", "4i", 0.1002, 0, 0.2368], ["H", "8j", 0.0497, 0.391, 0.2437], ["H", "8j", 0.1225, 0.3362, 0.958], ["H", "8j", 0.1693, 0.0778, 0.5856], ["C", "8j", 0.0874, 0.3755, 0.8287], ["C", "8j", 0.132, 0.2713, 0.7308], ["O", "4i", 0.2062, 0, 0.5423], ["O", "4i", 0.3255, 0, 0.16], ["O", "8j", 0.0793, 0.15, 0.7208], ["O", "8j", 0.2188, 0.3091, 0.6634], ["F", "4g", 0, 0.1319, 0]], "relaxed_in": "r²SCAN+rVV10", "starting_structure": "a measured one from the Crystallography Open Database"}, "ground_state": {"method": "r²SCAN+rVV10", "program": "our DFT code", "energy_above_hull_meV_per_atom": 132, "magnetic_order_without_4f_moments": "none"}, "notes_on_the_results": {"notes": ["The remaining notes are on the crystal's structure and ground state.", "Its volume ends 6% smaller than in the measured structure from which it began. The calculation leaves out thermal and zero-point expansion."]}, "run_times": {"this_property": ["Our DFT code, r²SCAN+rVV10 single point with Bader charges (36 atoms, 128 k-points): 28 s on 16 vCPUs (AMD EPYC)."]}}